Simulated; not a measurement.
{"material": "amorphous Si₅₉Sr₃₄B₇ oxynitride with 14% N", "family": "silicate glasses and oxynitrides", "design": {"base": "Si", "second": "B", "second_percent": 7, "third": "Sr", "third_percent": 34, "fourth": null, "fourth_percent": 0, "nitrogen": 14}, "nominal_atomic_percent": {"B": 2.78, "N": 8.44, "O": 51.86, "Si": 23.42, "Sr": 13.5}, "method": "One cell of this glass, which learned potentials quenched from the melt and DFT then relaxed. One cell's values scatter about the glass's. Springs kept the hot anions from pairing. So fast a quench leaves more disorder than a real glass has, and the composition may really crystallise or unmix. VASP then calculated the cells in r²SCAN+rVV10 at one k-point, without spin. A cell counts as relaxed if no force is over 0.15 eV/Å. A learned potential proposes how the ions follow a strain or a field, and directions in which it slides are pinned. That can leave one cell's modulus a fifth too high. The moduli are Voigt's averages, an upper bound. Neighbours are counted within 1.32 times the cation's usual distance to its three nearest anions, and their means are over the cations. The mean bond length averages each kind of bond's median. The formation energy is from the elements' crystals and molecules, whose runs had their own cutoff and k-meshes, with no correction. The electrons' responses are plain r²SCAN's. The spectrum is of independent electrons on a finer mesh, with the empty bands raised by HSE06's shift. Tauc's line is fitted where α is 30,000 to 200,000 per cm, and no gap is given where it ends well below the cells' lowest transitions. The index is at 633 nm, from ε∞ in a finite field, with that spectrum's dispersion.", "check_against_measurements": {"summary": "Against measurements on dense films and bulk glasses of oxides and oxynitrides, this method's mean error, and its root-mean-square error in a change, were: density 1% low and 5% (45 cases); Young's modulus 18% low and 21% (29 cases); index 1% high and 3% (34 cases); dielectric constant κ 3% low and 37% (76 cases); Tauc gap 13% low and 23% (31 cases, and 1 with no value). Over amorphous materials of all sorts, they were 1% high and 2% for 50 bond lengths, and 1% high and 13% for 53 coordination numbers. No formation energy or thermal conductivity was compared.", "properties": {"density": {"bar": "met", "least_change_taken_as_resolved": "12%"}, "Young's modulus": {"bar": "missed, with an error in a change of 21% (23% among films), against a bar of 11% and 64% for predicting no change", "least_change_taken_as_resolved": "26%"}, "refractive index": {"bar": "missed, with an error in a change of 4.1% among films, against a bar of 3.5% and 19% for predicting no change", "least_change_taken_as_resolved": "7%"}, "dielectric constant κ": {"bar": "missed, with an error in a change of 37% (45% among films), against a bar of 15% and 90% for predicting no change", "least_change_taken_as_resolved": "57%"}, "Tauc gap": {"bar": "missed, with an error in a change of 23%, against a bar of 9% and 39% for predicting no change", "least_change_taken_as_resolved": "26%"}, "mean bond length": {"bar": "missed, with an error in a change of 2.7% among films, against a bar of 2% and 22% for predicting no change", "least_change_taken_as_resolved": "4%"}, "mean coordination number": {"bar": "missed, with an error in a change of 13% (15% among films), against a bar of 10% and 69% for predicting no change", "least_change_taken_as_resolved": "17%"}}}, "atoms_in_the_cell": {"B": 3, "N": 7, "O": 51, "Si": 22, "Sr": 13}, "density_g_per_cm3": 3.336, "youngs_modulus_gpa": 80.19, "mean_coordination": 4.947, "mean_bond_length_angstrom": 2.1, "formation_energy_ev_per_atom": -2.878, "bulk_modulus_gpa": 59.266, "shear_modulus_gpa": 31.459, "failures": [], "structure_from_the_learned_potential": {"cubic_cell_side_angstrom": 11.172, "positions_angstrom": {"B": [[9.868, 7.431, 4.349], [2.54, 1.79, 9.78], [5.767, 1.988, 6.996]], "N": [[9.206, 6.986, 3.205], [5.974, 2.06, 8.38], [4.06, 7.67, 9.055], [2.619, 6.132, 4.03], [9.952, 8.598, 7.36], [9.864, 2.718, 1.221], [10.474, 8.795, 4.487]], "O": [[7.76, 8.659, 8.981], [4.498, 4.773, 7.888], [3.543, 1.435, 10.692], [9.222, 3.631, 6.691], [2.06, 7.417, 11.083], [10.986, 9.025, 1.624], [4.61, 2.579, 6.371], [9.959, 0.85, 3.245], [3.452, 10.283, 0.747], [7.264, 2.435, 10.753], [6.822, 7.772, 5.775], [8.265, 10.012, 5.673], [9.151, 10.891, 8.822], [1.432, 1.087, 9.537], [10.208, 8.932, 10.223], [7.396, 9.059, 3.391], [10.077, 6.592, 5.466], [4.28, 10.472, 9.394], [3.443, 11.167, 5.471], [5.575, 2.005, 1.73], [5.905, 0.187, 11.051], [1.712, 8.405, 3.142], [9.014, 6.034, 7.854], [4.356, 7.894, 2.787], [2.194, 9.466, 8.123], [5.205, 3.91, 10.239], [3.076, 5.371, 10.037], [1.157, 4.087, 0.774], [4.665, 6.772, 0.407], [0.543, 1.898, 4.966], [3.435, 8.501, 5.164], [4.72, 9.428, 7.175], [2.419, 4.251, 6.494], [7.444, 4.311, 8.798], [10.27, 6.674, 0.42], [7.994, 0.785, 1.404], [10.976, 4.369, 3.005], [8.449, 8.562, 1.048], [1.058, 2.007, 2.361], [5.69, 10.047, 4.877], [10.008, 3.873, 9.204], [2.805, 3.019, 9.146], [6.775, 6.85, 2.037], [8.075, 2.611, 3.364], [10.602, 11.004, 6.187], [6.52, 1.238, 6.165], [0.412, 6.299, 7.567], [3.477, 3.416, 3.675], [0.96, 10.784, 3.44], [4.795, 5.304, 2.588], [4.703, 5.035, 5.35]], "Si": [[9.887, 9.626, 5.942], [5.154, 6.766, 1.938], [0.391, 1.13, 3.584], [0.164, 3.311, 1.808], [9.23, 9.279, 8.858], [3.73, 9.212, 8.498], [10.183, 6.924, 7.094], [7.048, 9.104, 4.981], [4.274, 9.846, 5.646], [3.058, 7.725, 3.77], [8.0, 7.899, 2.473], [9.935, 8.228, 0.527], [3.987, 4.061, 6.462], [0.346, 9.318, 3.206], [6.634, 1.381, 0.729], [4.289, 11.119, 10.906], [3.914, 4.204, 9.3], [8.965, 1.776, 2.306], [6.492, 3.14, 9.474], [8.971, 4.367, 8.087], [3.473, 6.969, 10.46], [3.831, 4.953, 3.927]], "Sr": [[6.679, 10.823, 8.343], [2.606, 6.809, 6.894], [0.892, 6.311, 2.015], [8.53, 4.761, 2.291], [1.458, 9.783, 10.679], [9.904, 1.681, 10.104], [6.543, 6.884, 7.943], [5.07, 1.439, 4.123], [8.867, 1.525, 5.546], [0.458, 5.442, 9.947], [0.293, 4.286, 5.394], [3.545, 3.251, 1.28], [1.565, 0.533, 6.886]]}}, "structure_relaxed_by_dft": {"cubic_cell_side_angstrom": 11.04, "positions_angstrom": {"B": [[9.83, 7.343, 4.249], [2.482, 1.689, 9.65], [5.541, 2.109, 7.073]], "N": [[9.275, 6.879, 3.051], [5.362, 2.374, 8.47], [3.966, 7.502, 8.843], [2.547, 6.18, 3.922], [9.803, 8.52, 7.309], [9.453, 2.579, 1.302], [10.522, 8.624, 4.435]], "O": [[7.571, 8.777, 8.832], [4.763, 4.786, 7.777], [3.423, 1.334, 10.643], [8.873, 3.8, 6.316], [2.268, 6.97, 11.025], [10.669, 9.213, 1.59], [4.64, 2.732, 6.183], [9.729, 0.912, 3.447], [3.024, 9.98, 0.719], [7.133, 1.809, 10.547], [6.892, 7.577, 5.525], [8.308, 9.864, 5.481], [8.873, 11.034, 8.339], [1.372, 0.987, 9.387], [9.88, 9.467, 10.095], [7.44, 8.899, 3.202], [9.763, 6.513, 5.418], [4.055, 10.287, 9.304], [3.611, 0.154, 5.466], [5.318, 1.95, 1.673], [5.602, 10.893, 0.14], [1.699, 8.393, 2.834], [8.864, 5.905, 7.874], [4.358, 7.795, 2.551], [2.191, 9.267, 7.764], [5.425, 3.896, 10.334], [3.341, 5.043, 9.86], [0.781, 4.031, 0.741], [4.966, 6.697, 0.195], [0.565, 1.952, 5.033], [3.441, 8.583, 4.871], [4.765, 9.286, 7.038], [2.565, 4.509, 6.472], [7.699, 3.776, 8.824], [10.597, 7.139, 10.944], [7.634, 0.62, 1.767], [10.631, 4.296, 3.119], [8.274, 8.236, 0.831], [0.872, 2.056, 2.377], [5.779, 9.961, 4.756], [10.266, 3.592, 8.595], [2.817, 2.88, 9.0], [6.749, 6.575, 2.182], [7.711, 2.48, 3.652], [10.661, 10.816, 6.127], [6.45, 1.275, 6.545], [0.373, 6.228, 7.404], [3.302, 3.439, 3.689], [0.954, 10.743, 3.496], [4.588, 5.202, 2.378], [4.791, 5.115, 5.11]], "Si": [[9.901, 9.478, 5.841], [5.175, 6.611, 1.785], [0.312, 1.19, 3.651], [10.873, 3.285, 1.855], [9.018, 9.437, 8.619], [3.692, 9.043, 8.298], [9.975, 6.841, 7.058], [7.098, 8.969, 4.786], [4.347, 9.808, 5.508], [3.038, 7.738, 3.506], [7.986, 7.66, 2.329], [9.795, 8.434, 0.359], [4.121, 4.262, 6.354], [0.365, 9.308, 3.087], [6.386, 1.108, 0.86], [3.984, 10.825, 10.882], [4.247, 3.819, 9.097], [8.621, 1.747, 2.502], [6.519, 2.959, 9.561], [8.976, 4.214, 7.87], [3.638, 6.636, 10.252], [3.725, 4.972, 3.798]], "Sr": [[6.402, 10.877, 8.574], [2.44, 6.979, 6.576], [0.644, 6.226, 1.916], [8.087, 4.861, 4.098], [1.401, 9.126, 10.285], [9.962, 1.571, 10.034], [6.407, 6.961, 7.816], [5.25, 1.562, 4.096], [8.805, 1.365, 5.836], [0.785, 5.177, 9.638], [0.499, 4.279, 5.343], [3.253, 3.188, 1.273], [1.682, 0.632, 6.819]]}}, "run_times": ["melt and quench on the learned potential PET-MAD-S 1.6 (with VASP's single points, to correct its pressure), 6 runs (96 to 103 atoms): 2,981 to 6,020 s each on 4 vCPUs (AMD EPYC, Intel Xeon).", "r²SCAN+rVV10 relaxation in VASP, 6 runs (96 to 103 atoms): 315 to 2,071 s each on 16 vCPUs (AMD EPYC, Intel Xeon).", "r²SCAN response to a field in VASP, 4 runs (101 to 103 atoms): 1,260 to 1,523 s each on 16 vCPUs (AMD EPYC).", "r²SCAN+rVV10 force constants in VASP, 4 runs (101 to 103 atoms): 584 to 952 s each on 16 vCPUs (AMD EPYC, Intel Xeon).", "r²SCAN+rVV10 elastic constants in VASP, with no result: 1,015 s on 16 vCPUs (AMD EPYC).", "HSE06 levels in VASP, 4 runs (101 to 103 atoms): 232 to 309 s each on 16 vCPUs (AMD EPYC).", "r²SCAN optical spectrum in VASP, 4 runs (101 to 103 atoms): 386 to 692 s each on 16 vCPUs (AMD EPYC, Intel Xeon).", "r²SCAN+rVV10 elastic constants in VASP, 5 runs (96 to 103 atoms): 659 to 1,280 s each on 16 vCPUs (AMD EPYC, Intel Xeon)."]}